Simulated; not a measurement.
{"formula": "BaGeO3", "space_group": "C2/c", "property": "band gap", "method": {"name": "HSE06, without phonons or spin–orbit coupling, but for the values that name the coupling", "program": "dft"}, "notes": ["Coordinates of k are in the reciprocal axes of the conventional cell."], "values": {"band_gap_eV": 5.42, "gap_type": "indirect", "valence_top_at": "zone-boundary point k = (0.5, 0.5, 0)", "conduction_bottom_at": "Γ", "least_direct_gap_eV": 5.47, "least_direct_gap_at": "Γ", "band_gap_with_spin_orbit_eV": 5.41}, "structure": {"cell": {"a": 13.221, "b": 7.651, "c": 11.681, "beta": 111.69}, "sites": [["Ba", "4c", 0.25, 0.25, 0], ["Ba", "8f", 0.0869, 0.2404, 0.4993], ["Ge", "4e", 0, 0.8319, 0.25], ["Ge", "8f", 0.1243, 0.4577, 0.2468], ["O", "4e", 0, 0.3635, 0.25], ["O", "8f", 0.0479, 0.069, 0.8919], ["O", "8f", 0.1093, 0.3078, 0.7484], ["O", "8f", 0.1253, 0.409, 0.1037], ["O", "8f", 0.2212, 0.4085, 0.3885]], "relaxed_in": "r²SCAN", "starting_structure": "a calculated one from the Alexandria database"}, "ground_state": {"method": "r²SCAN", "program": "dft", "energy_above_hull_meV_per_atom": 0, "band_gap_eV": 4.29, "magnetic_order": "none"}, "notes_on_the_results": {"notes": ["The gap with spin–orbit coupling is HSE06's, less the 0.01 eV that the coupling takes from the gap in r²SCAN on this structure."], "on_the_method": {"known_error": "In our tests on crystals other than halides to which it gave 4 to 6 eV, HSE06 missed 14 measured band gaps by 0.4 eV on average, nearly always too narrow, and 28 edges of absorption by as much, either way."}}, "run_times": {"this_property": ["HSE06 single point with band energies (30 atoms, 15 k-points, bands at 5 k-points): 35 s on 16 vCPUs (AMD EPYC).", "r²SCAN+SOC single point with band energies (30 atoms, 18 k-points, with a search for the band edges over many further k-points): 40 s on 16 vCPUs (AMD EPYC).", "Together these used 20 vCPU-minutes.", "Of these, the runs added for a study of the band edges with spin–orbit coupling (methods run: r²SCAN+SOC) used 11 vCPU-minutes.", "A calculation may also rest on runs that weren't added for it."]}}